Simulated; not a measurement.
{"formula": "Sc4Rh2Cu", "space_group": "R-3m", "property": "relaxed structure and formation energy", "method": {"name": "r²SCAN", "program": "dft", "known_error": "On alloys and other crystals with few anions or none in our tests, it missed measured formation enthalpies by 0.05 eV per atom and volumes by 1.5% on average. Its competing phases and elements may have used any of our builds. Put on one zero, their energies agreed within 0.13 meV per atom in nine of ten, but about one magnetic run in fifty ended in another state."}, "notes": ["A learned potential took the relaxation's first steps, and DFT finished it. No distortion of lower symmetry was looked for, except any that an order of spins or orbitals brings, so the crystal may be unstable against one.", "The hull is built from a list of measured and predicted phases of these elements, in the same method. Most of those were relaxed by a learned potential and then loosely by DFT, which in a few left the potential's cell as it was.", "In our tests the cohesive energies of 22 transition metals missed by 0.4 eV per atom on average, and a compound carries its elements' errors in proportion.", "The states at the Fermi level are averaged over about 0.1 eV.", "A label such as Sc1 counts that element's sites, in the structure's order.", "The formation energy is relative to hcp Sc (ferromagnetic in r²SCAN, unlike the real metal; the moments lower that metal by about 40 meV per Sc atom), fcc Rh and fcc Cu.", "Our list of phases has no other structure of this formula, so none was compared."], "values": {"formation_energy_eV_per_atom": -0.66, "energy_above_hull_meV_per_atom": 42, "cohesive_energy_eV_per_atom": 5.07, "band_gap_eV": 0.0, "states_at_fermi_level_per_eV_per_atom": 0.62, "unenhanced_sommerfeld_coefficient_mJ_per_K2_per_mol_of_atoms": 1.46, "density_g_per_cm3": 5.71, "volume_Å3_per_atom": 18.65, "magnetic_order": "none", "dimensions_of_bonding": 3, "is_polar": false, "nearest_neighbours_Å": {"Sc–Rh": 2.73, "Sc–Cu": 2.8}, "neighbours": {"Sc1": "4 Rh (1 at 2.77 and 3 at 2.81 Å), 1 Cu at 2.81 Å and 6 Sc (3 at 3.13 and 3 at 3.18 Å)", "Sc2": "4 Rh (3 at 2.73 and 1 at 2.77 Å), 3 Cu at 2.80 Å and 6 Sc (3 at 3.18 and 3 at 3.29 Å)", "Rh": "8 Sc (3 at 2.73, 2 at 2.77 and 3 at 2.81 Å) and 3 Cu at 3.16 Å", "Cu": "8 Sc (6 at 2.80 and 2 at 2.81 Å) and 6 Rh at 3.16 Å"}, "lowest_mixture_of_other_formulas": [{"formula": "ScRh", "space_group": "Pm-3m", "share_of_atoms": 0.571, "formation_energy_eV_per_atom": -1.075, "structure_is_from": "the Materials Project"}, {"formula": "Sc2Cu", "space_group": "Pnma", "share_of_atoms": 0.429, "formation_energy_eV_per_atom": -0.205, "structure_is_by_analogy": true}], "energy_above_that_mixture_meV_per_atom": 42}, "structure": {"cell": {"a": 4.529, "c": 22.046}, "sites": [["Sc", "6c", 0, 0, 0.1276], ["Sc", "6c", 0, 0, 0.3785], ["Rh", "6c", 0, 0, 0.253], ["Cu", "3a", 0, 0, 0]], "relaxed_in": "r²SCAN", "before_relaxation": {"source": "a calculated one from the Alexandria database", "space_group": "R-3m", "cell": {"a": 4.569, "c": 22.1}, "sites": [["Sc", "6c", 0, 0, 0.1277], ["Sc", "6c", 0, 0, 0.3788], ["Rh", "6c", 0, 0, 0.253], ["Cu", "3a", 0, 0, 0]]}}, "notes_on_the_results": {"notes": ["No lower state came from starting with parallel or opposed spins."]}, "run_times": {"relaxation_and_ground_state": ["The learned potential PET-MAD, first guess at the structure, which DFT may not use (7 atoms): 10 s on 4 vCPUs (AMD EPYC).", "r²SCAN single point, 11 runs: from 8 s (7 atoms, 256 k-points, light settings) to 25 s (14 atoms, 128 k-points, spin-polarised, light settings) on 4 vCPUs (AMD EPYC), summing to 2.9 min.", "r²SCAN relaxation (7 atoms, 320 k-points, 5 steps): 17 s on 4 vCPUs (AMD EPYC).", "r²SCAN single point with band energies (7 atoms, 392 k-points, bands at 180 k-points): 23 s on 4 vCPUs (AMD EPYC).", "Together these used 15 vCPU-minutes."]}}